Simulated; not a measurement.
{"formula": "MnNi2Pd9", "space_group": "P4/mmm", "property": "orbital make-up of the electronic states", "method": {"name": "r²SCAN, with Löwdin's projections of the states", "program": "our DFT code", "known_error": "In our tests on 61 crystals, our DFT code and VASP agreed within 0.05 eV on a centre and 1 point on a share nine times in ten, but another choice of orbitals often changes a share by 10 to 60% of itself, and typically moves a centre by 0.1 eV, or by 0.3 for an early metal's d and 0.7 for a metal's p."}, "notes": ["Our DFT code projects the states on free atoms' orbitals, made orthogonal by Löwdin's method, and our own script averages over energy, so counts and shares are approximate.", "A shell's centre is the mean energy of the middle 80% of its filled states, over all its element's atoms, and its marks are the means around their 10% and 90% points. Its count includes its share of the bonds, so a formally empty shell has one too.", "Energies are from the Fermi level, and states are counted down to −12 eV. A shell may have gaps between its marks, so its centre is a mean and needn't be a level. Weight in a distant band can pull a mark far out, and the centre too.", "Densities of states are of both spins, and are converged to about 5%, except beside narrow peaks and in dips. Those at the Fermi level are averaged over about 0.1 eV, so beside a steep edge they take in its tail.", "The rest of the states lies in shells that aren't named, such as most elements' outer s, or in no orbital, as between the atoms. Most metals' empty p shells aren't projected on, so their neighbours' counts and shares take in part of that weight.", "The remaining notes are on the crystal's structure and ground state.", "r²SCAN can give a metal moments that are too large, or that the real one lacks, and can choose the wrong order."], "structure": {"cell": {"a": 3.845, "c": 11.587}, "sites": [["Mn", "1a", 0, 0, 0], ["Ni", "2g", 0, 0, 0.3382], ["Pd", "1c", 0.5, 0.5, 0], ["Pd", "2e", 0, 0.5, 0.5], ["Pd", "2h", 0.5, 0.5, 0.3354], ["Pd", "4i", 0, 0.5, 0.1711]], "relaxed_in": "r²SCAN", "starting_structure": "a calculated one from the Alexandria database"}, "values": {"filled_shells": {"Mn 3d": {"electrons_per_atom": 5.4, "centre_eV": -2.85, "lower_mark_eV": -4.7, "upper_mark_eV": -1.0}, "Ni 3d": {"electrons_per_atom": 8.7, "centre_eV": -1.92, "lower_mark_eV": -3.9, "upper_mark_eV": -0.5}, "Pd 4d": {"electrons_per_atom": 9.3, "centre_eV": -2.84, "lower_mark_eV": -4.9, "upper_mark_eV": -0.8}}, "states_at_the_fermi_level_per_eV_per_atom": 1.07, "mean_states_per_eV_per_atom_in_ranges_from_the_fermi_level": {"−1.5 to 0 eV": 1.61, "−0.3 to 0 eV": 1.12, "0 to 0.3 eV": 1.01, "0 to 1.5 eV": 0.49}, "shares_at_the_fermi_level_percent": {"Pd 4d": 60, "Ni 3d": 30, "Mn 3d": 1, "the rest": 9}, "states_at_the_fermi_level_per_eV_per_atom_of_its_element": {"Mn 3d": 0.15, "Ni 3d": 1.92, "Pd 4d": 0.85}}, "ground_state": {"method": "r²SCAN", "program": "our DFT code", "energy_above_hull_meV_per_atom": 39, "magnetic_order": "ferromagnetic"}, "notes_on_the_results": {"notes": ["Within 1.5 eV of the Fermi level the density of states, per eV and atom and averaged over about 0.1 eV, is highest (2.28) at −0.95 eV. Within 1.5 eV of the Fermi level it is lowest (0.23) at the upper end of that range."]}, "run_times": {"this_property": ["Our DFT code, r²SCAN single point with density of states (12 atoms, 243 k-points, 1,734-point k-mesh for the density of states, spin-polarised): 50 s on 16 vCPUs (AMD EPYC)."]}}